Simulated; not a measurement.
{"formula": "Ca6Bi2ON", "space_group": "Fm-3m", "property": "electric field gradients and quadrupole couplings", "method": {"name": "r²SCAN", "program": "dft", "known_error": "In our tests on 74 crystals, 83 quadrupole couplings of various elements lay typically 10% from the measured ones, and within 25% four times in five, though small ones can be far off."}, "notes": ["The gradients are for atoms at rest. Vzz is the tensor's principal value of largest size. A coupling is the size of eQVzz/h, for the isotope's tabulated quadrupole moment Q (Stone, IAEA, INDC(NDS)-0833, 2021).", "Spin–orbit coupling is left out, which can move the gradients at and beside Bi. In our tests it moved some heavy elements' by next to nothing, and Bi's in Bi₂Se₃ by over half."], "structure": {"cell": {"a": 9.723}, "sites": [["Ca", "24e", 0.2525, 0, 0], ["Bi", "8c", 0.25, 0.25, 0.25], ["O", "4a", 0, 0, 0], ["N", "4b", 0.5, 0.5, 0.5]], "relaxed_in": "r²SCAN", "starting_structure": "a calculated one from the Alexandria database"}, "values": {"sites": {"Ca": {"Vzz_1e21_V_per_m2": -6.19, "asymmetry": 0.0, "Vzz_axis": "along ⟨100⟩ (along its bonds to N and O)", "isotope": "43Ca", "quadrupole_coupling_size_MHz": 6.1, "highest_NQR_line_MHz": 1.31}, "Bi": {"Vzz_1e21_V_per_m2": 0.0}, "O": {"Vzz_1e21_V_per_m2": 0.0}, "N": {"Vzz_1e21_V_per_m2": 0.0}}}, "ground_state": {"method": "r²SCAN", "program": "dft", "energy_above_hull_meV_per_atom": 47, "magnetic_order": "none"}, "notes_on_the_results": {"notes": ["Among the atoms of Ca, Vzz lies along 3 different directions."]}, "run_times": {"this_property": ["r²SCAN single point with electric field gradients (10 atoms, 12×12×12 k-mesh): 7 s on 16 vCPUs (AMD EPYC).", "r²SCAN single point with electric field gradients (10 atoms, 1,024 k-points): 11 s on 4 vCPUs (AMD EPYC).", "Together these used 2.6 vCPU-minutes."]}}